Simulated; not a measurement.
{"material": "amorphous SiO₂/largely crystalline HfO₂ with an oxide layer of Lu, at 3.6×10¹⁴ cations/cm²", "family": "thinner and thicker dipole layers between amorphous silica and largely crystalline hafnia", "design": {"dopant": "Lu", "codopant": null, "share": 50, "cations": 4}, "added_cations_1e14_per_cm2": {"Lu": 3.63}, "method": "Learned potentials made this structure. NEP89 quenched the two films, and PET-MAD relaxed them, and then, with every mass set to 25 u, melted the middle of the stack at 5000 K, held it at 3200 K for 4.5 ps, cooled it to 1400 K in 9 ps and then to 100 K, and relaxed it. r²SCAN at 500 eV (PAW, Γ point, dipole correction) then relaxed it for up to 12 steps, towards 0.12 eV/Å. Atoms tagged 0 stayed where the potentials put them, and those tagged 2 moved as one body. The undoped stacks' and crystalline oxides' values were calculated beforehand in the DFT code, with the same PAW files. A threshold shift is the vacuum step of a blank, which is the same stack with a layer of HfO₂, less this stack's. The blank's layer has as many cations as this one. What HSE06 adds to the blank is taken from a blank with eight. No cell was tested for whether bonds still join the silica to the hafnia.", "check_against_measurements": "At this dose the method failed its check. With La, Al and Y, mean shifts from the blank were 0.165 V off, where predicting no shift gives 0.166, though the three came out in the measured order. From the stack with no layer, which wasn't the check's zero, they were 0.05 V off. The measured values were interpolated or scaled from other doses, and the other elements and quantities are unchecked at this one. No measured shift was compared for Lu.", "limits": "There is no silicon channel, gate metal or fixed charge, and the layer was put at the interface by hand. The potentials have no explicit long-range electrostatics. PET-MAD's energies favour large dipoles more than r²SCAN's do, so it probably exaggerates differences between layers. The slab's free faces can set its gap. The melt's height is fixed by an assumed volume for each oxide, which the added thickness mostly repeats.", "note": "This is one small glass. Its step scatters from glass to glass by 0.6 to 1.2 V, depending on the layer, so only the mean of many is a prediction. A state's shares are as the DFT code divides it among the atoms, and another division would give other shares.", "zero_of_the_shifts": "The blank only adds HfO₂ to HfO₂, which should shift nothing, yet its vacuum step lies 0.21 ± 0.05 V from that of the stack with no layer, for an unknown cause. So the zero of these shifts is unsure by about that much, and those from the blank were mostly more negative than the measured ones. This layer's mean shift is negative from the blank and positive from the stack with no layer, so the calculation doesn't show which way it moves a threshold.", "threshold_shift_of_all_cells_V": {"mean": -0.047, "standard_error": 0.087, "cells": 128, "mean_from_the_stack_with_no_layer": 0.166}, "r2SCAN": {"vacuum_step_hafnia_less_silica_eV": -2.179, "slab_gap_eV": 4.175, "highest_filled_state_shares": {"Si": 0.04, "O": 0.9, "Hf": 0.0, "Lu": 0.06}, "lowest_empty_state_shares": {"Si": 0.0, "O": 0.39, "Hf": 0.61, "Lu": 0.0}, "threshold_shift_V": 0.648, "largest_force_left_eV_per_angstrom": 0.113, "dopants": {"Lu": {"effective_coordination_number": 4.44, "oxygen_bond_angstrom": 2.148, "share_of_its_oxygens_on_Si": 0.63, "share_of_its_oxygens_on_Hf": 0.53}}, "Si_O_Si_bridges": 40, "oxygens_on_one_Si": 16, "O_O_bonds": 0}, "structure_from_the_learned_potentials": {"cell_angstrom": [10.5, 10.5, 28.0], "elements": "Si O O Si O O O O O O O O O O Si O O O O Si O Si O Si O O O Si O O Si O Si Si O O O O O Si O O Si Si Si Si Si O O O O O O Si Si O O O Si Si Si Si O O O O O O Si Si O O O O Hf O O Hf Hf O O Hf O O O O O Hf Hf O O Hf Hf O O Hf O O O O O Hf O O O Hf Hf Hf O O Hf O O O Hf O O O O O O O O Hf O Hf Hf Hf Hf O O O O O O O O Hf Hf Hf Hf O O O Lu O O Lu Lu O O O Lu O", "tags": "1001111100110100100000001010110110011001000101000001100100111100111110012212212222211111122211212111212122211212122211221122112121112212122211111111111111", "positions_angstrom": [[5.906, 5.854, 9.962], [6.033, 1.217, 6.494], [3.886, 8.082, 8.81], [0.764, 2.587, 13.378], [10.09, 9.938, 14.961], [0.71, 6.321, 12.027], [7.936, 9.648, 10.429], [7.802, 2.381, 11.603], [4.447, 2.524, 8.22], [1.002, 2.716, 5.457], [1.91, 1.658, 12.675], [7.294, 0.413, 13.709], [8.086, 0.843, 8.18], [1.532, 7.967, 10.048], [3.244, 1.565, 8.75], [6.092, 9.52, 8.026], [9.878, 1.749, 13.603], [9.304, 9.105, 8.229], [6.905, 5.936, 6.222], [1.547, 9.244, 6.061], [5.449, 5.414, 8.473], [9.769, 4.477, 8.69], [0.288, 3.91, 7.59], [2.596, 6.413, 6.184], [7.03, 8.258, 12.446], [10.462, 9.365, 5.782], [6.905, 7.173, 9.963], [6.982, 0.121, 7.196], [0.512, 3.759, 12.288], [4.715, 6.24, 10.937], [2.14, 1.703, 6.072], [8.842, 4.932, 11.655], [6.168, 4.363, 14.875], [4.805, 9.402, 8.997], [7.857, 9.764, 6.128], [8.789, 3.449, 9.457], [0.324, 8.786, 12.507], [8.753, 5.523, 8.0], [1.642, 5.239, 5.586], [3.176, 2.293, 11.822], [5.622, 3.816, 6.321], [9.032, 7.354, 6.165], [8.516, 5.862, 6.436], [3.263, 8.418, 13.876], [4.952, 2.414, 6.67], [0.235, 8.666, 14.189], [9.152, 8.893, 6.593], [4.192, 6.049, 6.164], [2.104, 0.169, 5.52], [2.278, 7.878, 5.479], [9.487, 4.816, 5.574], [2.876, 1.956, 10.254], [9.919, 0.579, 10.17], [5.515, 5.344, 6.837], [2.284, 7.912, 8.561], [5.389, 9.313, 10.514], [2.138, 6.531, 7.739], [2.01, 1.713, 7.708], [8.903, 10.338, 9.217], [1.331, 7.764, 11.643], [10.451, 5.004, 11.461], [7.971, 3.76, 10.847], [3.814, 0.082, 8.588], [1.738, 9.137, 7.664], [0.239, 5.068, 9.864], [9.762, 7.424, 14.713], [6.575, 4.505, 10.571], [3.315, 3.855, 12.153], [6.793, 8.527, 10.876], [0.465, 4.179, 5.999], [3.65, 2.209, 5.722], [4.286, 9.63, 13.91], [7.3, 10.06, 22.476], [2.052, 3.049, 22.494], [8.124, 1.69, 15.086], [2.052, 10.054, 22.482], [4.496, 6.546, 22.543], [2.418, 8.54, 18.455], [5.925, 3.05, 21.002], [9.74, 3.053, 22.54], [7.3, 3.057, 22.47], [0.68, 10.055, 21.01], [9.741, 6.557, 22.534], [3.254, 5.241, 16.855], [8.944, 1.068, 17.06], [8.997, 8.728, 17.546], [1.0, 1.372, 16.887], [3.125, 3.331, 15.715], [7.188, 4.744, 18.391], [2.052, 6.557, 22.492], [4.496, 3.044, 22.538], [0.682, 3.056, 21.019], [7.141, 1.401, 18.228], [8.535, 3.193, 18.4], [10.065, 4.804, 20.724], [4.773, 6.515, 16.349], [2.088, 8.302, 20.53], [3.428, 10.252, 18.371], [6.538, 7.722, 16.253], [4.516, 4.48, 14.708], [7.336, 8.304, 20.525], [5.265, 0.878, 13.949], [10.063, 8.306, 20.718], [1.199, 6.598, 18.834], [2.091, 4.807, 20.537], [8.594, 8.305, 22.107], [3.344, 1.297, 22.115], [10.103, 2.959, 17.178], [6.594, 5.659, 14.0], [7.338, 4.812, 20.521], [2.276, 1.295, 18.474], [4.495, 10.047, 22.54], [1.405, 3.226, 14.744], [9.741, 10.055, 22.533], [8.591, 1.304, 22.104], [7.335, 1.305, 20.518], [1.114, 8.454, 16.948], [0.56, 4.766, 17.04], [10.064, 1.308, 20.72], [4.808, 1.298, 20.719], [3.134, 2.954, 17.73], [4.024, 1.731, 15.212], [4.814, 4.801, 20.728], [3.344, 8.296, 22.116], [6.04, 3.008, 18.871], [7.208, 8.118, 18.192], [8.592, 4.804, 22.107], [10.381, 10.084, 16.992], [5.926, 10.05, 21.008], [0.901, 3.059, 18.953], [1.822, 8.612, 14.562], [0.846, 10.143, 18.893], [2.088, 1.309, 20.53], [4.812, 8.298, 20.725], [8.99, 3.392, 15.642], [7.302, 6.556, 22.486], [6.568, 1.29, 16.353], [0.682, 6.555, 21.016], [5.931, 6.551, 21.013], [3.347, 4.798, 22.12], [2.036, 4.746, 18.398], [8.479, 6.247, 18.033], [6.279, 4.814, 16.478], [6.048, 6.471, 18.836], [7.565, 7.488, 14.273], [2.825, 7.766, 12.39], [4.022, 7.116, 14.538], [4.114, 5.625, 12.736], [8.829, 0.69, 11.998], [6.612, 2.92, 14.35], [6.534, 10.002, 18.75], [3.947, 7.69, 17.597], [10.243, 6.79, 17.04], [4.539, 1.532, 12.289]]}, "structure_after_r2SCAN": {"cell_angstrom": [10.5, 10.5, 28.0], "elements": "Si O O Si O O O O O O O O O O Si O O O O Si O Si O Si O O O Si O O Si O Si Si O O O O O Si O O Si Si Si Si Si O O O O O O Si Si O O O Si Si Si Si O O O O O O Si Si O O O O Hf O O Hf Hf O O Hf O O O O O Hf Hf O O Hf Hf O O Hf O O O O O Hf O O O Hf Hf Hf O O Hf O O O Hf O O O O O O O O Hf O Hf Hf Hf Hf O O O O O O O O Hf Hf Hf Hf O O O Lu O O Lu Lu O O O Lu O", "tags": "1001111100110100100000001010110110011001000101000001100100111100111110012212212222211111122211212111212122211212122211221122112121112212122211111111111111", "positions_angstrom": [[5.872, 5.846, 9.973], [6.033, 1.217, 6.494], [3.886, 8.082, 8.81], [0.741, 2.512, 13.277], [9.862, 9.778, 14.688], [1.151, 6.127, 11.977], [7.913, 9.669, 10.381], [7.938, 2.547, 11.765], [4.447, 2.524, 8.22], [1.002, 2.716, 5.457], [1.863, 1.504, 12.662], [7.24, 0.449, 13.539], [8.086, 0.843, 8.18], [1.442, 7.922, 9.966], [3.244, 1.565, 8.75], [6.092, 9.52, 8.026], [9.869, 1.692, 13.592], [9.304, 9.105, 8.229], [6.905, 5.936, 6.222], [1.547, 9.244, 6.061], [5.449, 5.414, 8.473], [9.769, 4.477, 8.69], [0.288, 3.91, 7.59], [2.596, 6.413, 6.184], [7.055, 8.306, 12.397], [10.462, 9.365, 5.782], [6.815, 7.198, 9.958], [6.982, 0.121, 7.196], [0.473, 3.586, 12.091], [4.609, 6.124, 10.908], [2.14, 1.703, 6.072], [8.987, 5.094, 11.662], [6.094, 4.432, 14.632], [4.805, 9.402, 8.997], [7.857, 9.764, 6.128], [8.841, 3.479, 9.542], [0.178, 8.536, 12.349], [8.753, 5.523, 8.0], [1.642, 5.239, 5.586], [3.13, 2.154, 11.806], [5.622, 3.816, 6.321], [9.032, 7.354, 6.165], [8.516, 5.862, 6.436], [3.224, 8.509, 13.742], [4.952, 2.414, 6.67], [0.177, 8.558, 14.022], [9.152, 8.893, 6.593], [4.192, 6.049, 6.164], [2.104, 0.169, 5.52], [2.278, 7.878, 5.479], [9.487, 4.816, 5.574], [2.809, 1.912, 10.239], [9.932, 0.572, 10.146], [5.515, 5.344, 6.837], [2.284, 7.912, 8.561], [5.365, 9.342, 10.522], [2.138, 6.531, 7.739], [2.01, 1.713, 7.708], [8.911, 10.34, 9.192], [1.356, 7.725, 11.542], [10.586, 4.966, 11.397], [8.061, 3.89, 10.932], [3.814, 0.082, 8.588], [1.738, 9.137, 7.664], [0.291, 5.12, 9.807], [9.845, 7.25, 14.589], [6.66, 4.586, 10.612], [3.186, 3.705, 12.184], [6.771, 8.562, 10.844], [0.465, 4.179, 5.999], [3.65, 2.209, 5.722], [4.298, 9.643, 13.933], [7.19, 10.056, 22.187], [1.942, 3.045, 22.204], [8.025, 1.814, 14.821], [1.942, 10.049, 22.192], [4.385, 6.542, 22.253], [2.293, 8.555, 18.168], [5.814, 3.045, 20.713], [9.629, 3.048, 22.25], [7.189, 3.052, 22.18], [0.569, 10.05, 20.72], [9.631, 6.552, 22.244], [3.188, 5.273, 16.656], [8.806, 1.102, 16.734], [8.866, 8.746, 17.301], [0.847, 1.354, 16.591], [3.081, 3.441, 15.461], [7.082, 4.732, 18.112], [1.941, 6.552, 22.203], [4.385, 3.04, 22.248], [0.571, 3.051, 20.729], [7.008, 1.398, 17.922], [8.426, 3.187, 18.128], [9.954, 4.799, 20.435], [4.69, 6.544, 16.123], [1.978, 8.297, 20.241], [3.286, 10.27, 18.062], [6.432, 7.75, 16.037], [4.454, 4.646, 14.435], [7.226, 8.299, 20.236], [5.241, 0.891, 13.94], [9.952, 8.301, 20.429], [1.086, 6.608, 18.571], [1.981, 4.802, 20.248], [8.484, 8.3, 21.818], [3.234, 1.292, 21.826], [10.004, 2.98, 16.893], [6.773, 5.673, 13.9], [7.228, 4.807, 20.232], [2.132, 1.3, 18.165], [4.384, 10.042, 22.251], [1.308, 3.29, 14.595], [9.631, 10.05, 22.244], [8.481, 1.3, 21.815], [7.224, 1.3, 20.229], [0.99, 8.471, 16.672], [0.467, 4.779, 16.788], [9.953, 1.303, 20.431], [4.698, 1.293, 20.429], [2.985, 2.976, 17.457], [3.902, 1.805, 15.064], [4.703, 4.796, 20.438], [3.233, 8.292, 21.826], [5.922, 2.997, 18.583], [7.093, 8.121, 17.949], [8.481, 4.799, 21.818], [10.23, 10.084, 16.698], [5.815, 10.046, 20.718], [0.77, 3.053, 18.67], [1.755, 8.766, 14.348], [0.702, 10.156, 18.605], [1.978, 1.304, 20.241], [4.701, 8.293, 20.435], [8.845, 3.52, 15.418], [7.191, 6.551, 22.197], [6.41, 1.26, 16.054], [0.572, 6.55, 20.726], [5.82, 6.546, 20.723], [3.236, 4.793, 21.831], [1.933, 4.746, 18.135], [8.354, 6.253, 17.776], [6.12, 4.801, 16.267], [5.92, 6.462, 18.556], [7.621, 7.504, 14.177], [2.834, 8.012, 12.199], [3.843, 7.129, 14.358], [3.59, 5.646, 12.542], [8.795, 0.701, 11.932], [6.437, 2.95, 14.155], [6.412, 10.012, 18.483], [3.835, 7.723, 17.352], [10.146, 6.778, 16.816], [4.509, 1.428, 12.227]]}, "run_times": ["melt and quench of 2 cells with the learned potential PET-MAD, 64 runs (154 atoms): 1,735 to 4,875 s each on 4 vCPUs (AMD EPYC, Intel Xeon).", "r²SCAN relaxation, 128 runs (154 atoms): 93 to 988 s each on 16 vCPUs (AMD EPYC, Intel Xeon).", "HSE06 single point, 4 runs (154 atoms): 385 to 633 s each on 16 vCPUs (AMD EPYC, Intel Xeon)."]}